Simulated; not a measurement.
{"material": "amorphous SiO₂/largely crystalline HfO₂ with an oxide layer of 50% Nd and 50% Sc, at 3.6×10¹⁴ cations/cm²", "family": "thinner and thicker dipole layers between amorphous silica and largely crystalline hafnia", "design": {"dopant": "Sc", "codopant": "Nd", "share": 50, "cations": 4}, "added_cations_1e14_per_cm2": {"Nd": 1.81, "Sc": 1.81}, "method": "Learned potentials made this structure. NEP89 quenched the two films, and PET-MAD relaxed them, and then, with every mass set to 25 u, melted the middle of the stack at 5000 K, held it at 3200 K for 4.5 ps, cooled it to 1400 K in 9 ps and then to 100 K, and relaxed it. r²SCAN in our DFT code at 500 eV (PAW, Γ point, dipole correction) then relaxed it for up to 12 steps, towards 0.12 eV/Å. Atoms tagged 0 stayed where the potentials put them, and those tagged 2 moved as one body. The undoped stacks' and crystalline oxides' values were calculated beforehand in our DFT code, with the same PAW files. A threshold shift is the vacuum step of a blank, which is the same stack with a layer of HfO₂, less this stack's. The learned potential is poor for open 4f shells, so it melted La in place of Nd, and only the DFT relaxation tells the two apart. There Nd is trivalent, with its 4f electrons held in the core, so their levels are left out of the gap. The blank's layer has as many cations as this one. What HSE06 adds to the blank is taken from a blank with eight. No cell was tested for whether bonds still join the silica to the hafnia.", "check_against_measurements": "At this dose the method failed its check. With La, Al and Y, mean shifts from the blank were 0.165 V off, where predicting no shift gives 0.166, though the three came out in the measured order. From the stack with no layer, which wasn't the check's zero, they were 0.05 V off. The measured values were interpolated or scaled from other doses, and the other elements and quantities are unchecked at this one. No measured shift was compared for Nd. Measured with Sc alone, in other stacks: −0.05 V for a whole film of its oxide, with fixed charge taken out (Adachi et al., ECS Transactions 11(4), 157, 2007).", "limits": "There is no silicon channel, gate metal or fixed charge, and the layer was put at the interface by hand. The potentials have no explicit long-range electrostatics. PET-MAD's energies favour large dipoles more than r²SCAN's do, so it probably exaggerates differences between layers. The slab's free faces can set its gap. The melt's height is fixed by an assumed volume for each oxide, which the added thickness mostly repeats.", "note": "This is one small glass. Its step scatters from glass to glass by 0.6 to 1.2 V, depending on the layer, so only the mean of many is a prediction. A state's shares are as our DFT code divides it among the atoms, and another division would give other shares.", "caution": "Some of these results are doubtful; see the notes after them.", "zero_of_the_shifts": "The blank only adds HfO₂ to HfO₂, which should shift nothing, yet its vacuum step lies 0.21 ± 0.05 V from that of the stack with no layer, for an unknown cause. So the zero of these shifts is unsure by about that much, and those from the blank were mostly more negative than the measured ones.", "threshold_shift_of_all_cells_V": {"mean": -0.239, "standard_error": 0.07, "cells": 127, "mean_from_the_stack_with_no_layer": -0.028}, "r2SCAN": {"vacuum_step_hafnia_less_silica_eV": -2.829, "slab_gap_eV": 3.266, "highest_filled_state_shares": {"O": 0.96, "Si": 0.02, "Hf": 0.02, "Sc": 0.0, "Nd": 0.0}, "lowest_empty_state_shares": {"O": 0.39, "Si": 0.0, "Hf": 0.61, "Sc": 0.0, "Nd": 0.0}, "threshold_shift_V": 1.415, "largest_force_left_eV_per_angstrom": 0.07, "dopants": {"Nd": {"effective_coordination_number": 4.03, "oxygen_bond_angstrom": 2.318, "share_of_its_oxygens_on_Si": 0.56, "share_of_its_oxygens_on_Hf": 0.56}, "Sc": {"effective_coordination_number": 4.71, "oxygen_bond_angstrom": 2.07, "share_of_its_oxygens_on_Si": 0.45, "share_of_its_oxygens_on_Hf": 0.73}}, "Si_O_Si_bridges": 43, "oxygens_on_one_Si": 11, "O_O_bonds": 0}, "structure_from_the_learned_potentials": {"cell_angstrom": [10.5, 10.5, 27.0], "elements": "O O O O O Si Si Si Si O Si Si O O O O O O O O Si Si O O Si Si O O O O Si O O Si Si O O Si O O Si Si Si Si O Si O O O O O O Si Si O O O Si O O O O O Si O O O O O Si O O Hf O Hf Hf Hf Hf O O O O O O O O O O O Hf O O O O O O O O O O O O O O Hf Hf Hf O O O O O Hf Hf Hf O O O O O Hf Hf Hf Hf Hf Hf O Hf O Hf Hf O O O O O Hf Hf O O Hf O O O Sc O Sc O O O Nd O O Nd", "tags": "0110100111100100111001010110001111000011111110111000011100000000001110012211112111212112212221211212122112122121212112121221222211221111212221121111111111", "positions_angstrom": [[1.5, 6.109, 8.394], [10.29, 3.122, 10.438], [9.908, 3.599, 14.655], [9.453, 1.032, 5.067], [0.912, 8.168, 12.317], [4.208, 8.184, 6.072], [9.647, 2.476, 5.862], [10.177, 7.442, 11.498], [0.806, 9.769, 12.691], [4.212, 10.18, 11.1], [6.999, 4.136, 9.284], [3.072, 6.487, 8.261], [7.533, 4.379, 7.763], [10.06, 5.726, 11.633], [8.498, 3.562, 5.448], [2.8, 2.696, 7.386], [2.281, 1.575, 9.688], [2.39, 10.256, 12.943], [5.329, 6.052, 11.813], [9.347, 2.106, 7.425], [7.524, 4.675, 6.177], [9.603, 4.602, 10.459], [7.769, 8.031, 7.506], [4.294, 8.147, 16.395], [6.704, 9.218, 7.536], [0.047, 6.645, 8.669], [8.881, 8.199, 12.026], [3.265, 4.152, 5.302], [8.193, 6.123, 5.792], [9.105, 8.671, 5.266], [3.951, 9.781, 12.699], [8.346, 1.67, 11.65], [9.344, 0.792, 9.541], [6.878, 1.71, 10.879], [9.963, 10.041, 5.578], [0.976, 9.902, 5.059], [5.645, 8.907, 6.351], [2.952, 1.328, 8.251], [6.555, 0.234, 10.364], [5.692, 2.152, 11.872], [4.461, 5.4, 10.593], [5.366, 7.036, 13.076], [9.888, 1.475, 10.983], [3.911, 6.706, 15.606], [9.784, 5.28, 9.015], [2.338, 2.895, 5.83], [0.266, 0.046, 11.356], [3.681, 6.577, 9.766], [5.588, 4.816, 9.577], [3.351, 7.867, 7.425], [0.69, 3.065, 5.697], [9.98, 10.101, 7.201], [4.397, 5.188, 5.94], [5.148, 10.301, 9.702], [5.71, 9.034, 8.852], [3.416, 4.308, 11.124], [5.934, 4.643, 5.737], [2.359, 10.478, 5.674], [3.961, 5.355, 7.508], [3.424, 9.337, 5.252], [2.252, 0.192, 7.306], [2.692, 1.472, 5.079], [4.458, 0.77, 8.514], [8.807, 7.499, 6.399], [10.143, 7.243, 7.262], [4.354, 6.725, 5.325], [10.434, 7.666, 9.904], [7.975, 4.563, 10.559], [6.916, 2.544, 9.493], [9.003, 0.622, 7.982], [7.481, 0.161, 7.552], [4.296, 8.225, 12.826], [3.875, 5.057, 21.512], [5.025, 3.306, 21.937], [7.934, 8.659, 17.782], [5.378, 3.587, 16.322], [0.017, 3.335, 16.479], [0.022, 10.303, 16.555], [10.275, 3.315, 21.941], [10.339, 10.078, 14.04], [9.593, 5.511, 16.85], [7.072, 8.948, 15.966], [2.583, 3.313, 21.888], [9.066, 3.171, 17.863], [5.345, 5.057, 20.123], [7.614, 0.254, 13.846], [9.686, 8.341, 16.861], [5.344, 8.559, 20.121], [10.271, 10.314, 21.936], [9.079, 1.74, 13.872], [7.829, 10.313, 21.886], [7.871, 8.562, 19.929], [5.346, 1.56, 20.118], [0.083, 2.056, 12.545], [2.58, 10.31, 21.884], [6.564, 10.258, 18.188], [3.833, 3.147, 17.605], [2.624, 1.565, 19.928], [6.871, 7.408, 13.487], [2.622, 8.564, 19.924], [1.386, 3.278, 18.341], [5.022, 10.309, 21.933], [5.02, 6.807, 21.936], [7.542, 3.014, 13.869], [5.475, 10.083, 16.063], [1.21, 10.315, 20.41], [2.62, 1.567, 17.83], [7.873, 5.061, 19.931], [10.271, 6.812, 21.937], [4.846, 6.245, 14.396], [7.828, 6.816, 21.887], [1.479, 8.888, 16.193], [6.463, 3.309, 20.411], [7.828, 1.528, 17.688], [1.213, 3.316, 20.413], [1.408, 10.309, 18.288], [1.824, 6.851, 18.118], [7.875, 1.565, 19.93], [1.252, 1.577, 16.364], [7.832, 3.313, 21.888], [2.609, 4.9, 17.808], [3.872, 8.558, 21.509], [9.123, 8.562, 21.514], [7.936, 4.993, 17.786], [6.459, 6.809, 20.412], [9.126, 5.062, 21.515], [2.578, 6.814, 21.88], [3.878, 1.559, 21.512], [9.685, 7.049, 14.49], [0.465, 6.876, 15.955], [6.461, 10.31, 20.411], [0.094, 8.564, 20.124], [6.967, 4.806, 16.042], [6.586, 3.302, 18.227], [1.396, 4.813, 16.286], [4.674, 3.013, 14.651], [9.126, 1.564, 21.516], [2.704, 8.731, 17.693], [0.096, 1.568, 20.125], [2.624, 5.059, 19.926], [1.208, 6.813, 20.408], [7.087, 6.835, 18.247], [3.859, 0.007, 17.328], [0.094, 5.063, 20.122], [8.32, 8.817, 13.801], [9.194, 1.37, 15.965], [5.992, 1.78, 13.777], [2.387, 6.794, 15.188], [9.125, 10.462, 18.033], [4.768, 10.451, 14.017], [8.274, 5.244, 13.988], [4.235, 5.504, 16.723], [6.243, 1.503, 16.211], [2.41, 2.443, 11.65]]}, "structure_after_r2SCAN": {"cell_angstrom": [10.5, 10.5, 27.0], "elements": "O O O O O Si Si Si Si O Si Si O O O O O O O O Si Si O O Si Si O O O O Si O O Si Si O O Si O O Si Si Si Si O Si O O O O O O Si Si O O O Si O O O O O Si O O O O O Si O O Hf O Hf Hf Hf Hf O O O O O O O O O O O Hf O O O O O O O O O O O O O O Hf Hf Hf O O O O O Hf Hf Hf O O O O O Hf Hf Hf Hf Hf Hf O Hf O Hf Hf O O O O O Hf Hf O O Hf O O O Sc O Sc O O O Nd O O Nd", "tags": "0110100111100100111001010110001111000011111110111000011100000000001110012211112111212112212221211212122112122121212112121221222211221111212221121111111111", "positions_angstrom": [[1.5, 6.109, 8.394], [10.249, 3.08, 10.396], [9.494, 3.663, 14.388], [9.453, 1.032, 5.067], [0.661, 8.077, 12.362], [4.208, 8.184, 6.072], [9.647, 2.476, 5.862], [9.988, 7.36, 11.456], [0.599, 9.69, 12.643], [4.094, 10.074, 10.984], [6.933, 4.042, 9.217], [3.072, 6.487, 8.261], [7.533, 4.379, 7.763], [9.895, 5.651, 11.595], [8.498, 3.562, 5.448], [2.8, 2.696, 7.386], [2.261, 1.536, 9.69], [2.191, 10.155, 12.817], [5.314, 5.874, 11.724], [9.347, 2.106, 7.425], [7.524, 4.675, 6.177], [9.538, 4.538, 10.381], [7.769, 8.031, 7.506], [3.988, 8.08, 16.128], [6.704, 9.218, 7.536], [0.036, 6.611, 8.65], [8.624, 8.067, 11.868], [3.265, 4.152, 5.302], [8.193, 6.123, 5.792], [9.105, 8.671, 5.266], [3.726, 9.644, 12.521], [8.254, 1.71, 11.528], [9.307, 0.764, 9.524], [6.79, 1.66, 10.738], [9.963, 10.041, 5.578], [0.976, 9.902, 5.059], [5.645, 8.907, 6.351], [2.952, 1.328, 8.251], [6.498, 0.143, 10.364], [5.537, 2.142, 11.625], [4.383, 5.276, 10.511], [5.111, 6.938, 12.903], [9.83, 1.441, 10.933], [3.606, 6.639, 15.356], [9.764, 5.239, 8.966], [2.338, 2.895, 5.83], [0.038, -0.064, 11.333], [3.696, 6.547, 9.757], [5.485, 4.622, 9.522], [3.351, 7.867, 7.425], [0.69, 3.065, 5.697], [9.98, 10.101, 7.201], [4.397, 5.188, 5.94], [5.096, 10.24, 9.654], [5.686, 8.985, 8.825], [3.265, 4.291, 11.067], [5.934, 4.643, 5.737], [2.359, 10.478, 5.674], [3.961, 5.355, 7.508], [3.424, 9.337, 5.252], [2.252, 0.192, 7.306], [2.692, 1.472, 5.079], [4.458, 0.77, 8.514], [8.807, 7.499, 6.399], [10.143, 7.243, 7.262], [4.354, 6.725, 5.325], [10.376, 7.604, 9.902], [7.902, 4.477, 10.505], [6.918, 2.441, 9.336], [9.003, 0.622, 7.982], [7.481, 0.161, 7.552], [3.998, 8.066, 12.606], [3.469, 4.993, 21.139], [4.619, 3.242, 21.564], [7.604, 8.587, 17.429], [5.022, 3.545, 15.938], [-0.378, 3.312, 16.191], [-0.326, 10.24, 16.2], [9.869, 3.251, 21.568], [10.092, 10.016, 13.959], [9.32, 5.441, 16.693], [6.77, 8.907, 15.639], [2.177, 3.249, 21.515], [8.664, 3.132, 17.583], [4.939, 4.993, 19.75], [7.392, 0.228, 13.591], [9.362, 8.263, 16.552], [4.938, 8.494, 19.748], [9.865, 10.25, 21.563], [8.804, 1.765, 13.643], [7.423, 10.249, 21.514], [7.465, 8.498, 19.556], [4.94, 1.496, 19.745], [0.008, 1.983, 12.488], [2.174, 10.246, 21.511], [6.166, 10.176, 17.834], [3.439, 3.068, 17.178], [2.218, 1.501, 19.556], [6.572, 7.379, 13.361], [2.216, 8.5, 19.551], [0.998, 3.217, 17.981], [4.616, 10.245, 21.561], [4.614, 6.743, 21.563], [7.21, 2.964, 13.626], [5.147, 10.016, 15.85], [0.804, 10.251, 20.038], [2.236, 1.506, 17.45], [7.467, 4.997, 19.558], [9.865, 6.747, 21.564], [4.544, 6.117, 14.176], [7.422, 6.752, 21.514], [1.135, 8.819, 15.842], [6.057, 3.245, 20.038], [7.471, 1.492, 17.34], [0.807, 3.252, 20.04], [1.02, 10.246, 17.926], [1.428, 6.779, 17.772], [7.469, 1.5, 19.557], [0.885, 1.53, 15.998], [7.426, 3.249, 21.515], [2.236, 4.827, 17.438], [3.466, 8.494, 21.136], [8.717, 8.498, 21.142], [7.555, 4.951, 17.414], [6.053, 6.745, 20.039], [8.72, 4.997, 21.142], [2.172, 6.75, 21.507], [3.472, 1.495, 21.139], [9.292, 6.888, 14.254], [0.119, 6.771, 15.659], [6.055, 10.246, 20.038], [-0.312, 8.5, 19.752], [6.649, 4.751, 15.649], [6.175, 3.267, 17.857], [1.064, 4.723, 15.903], [4.3, 2.891, 14.293], [8.72, 1.5, 21.143], [2.329, 8.664, 17.336], [-0.31, 1.504, 19.752], [2.218, 4.995, 19.554], [0.802, 6.749, 20.035], [6.701, 6.778, 17.891], [3.469, -0.057, 17.007], [-0.312, 4.999, 19.75], [8.014, 8.764, 13.609], [8.854, 1.398, 15.707], [5.731, 1.667, 13.522], [2.086, 6.729, 14.95], [8.726, 10.389, 17.667], [4.556, 10.308, 13.809], [7.87, 5.2, 13.499], [3.916, 5.444, 16.474], [5.899, 1.457, 15.882], [2.303, 2.439, 11.635]]}, "notes_on_the_results": {"known_limit": "Where our DFT code holds a lanthanide's 4f shell in the core, it uses pslibrary's PAW files with an added f projector. That projector was set by agreement with VASP, so a repeat in VASP isn't wholly independent. "}, "run_times": ["melt and quench of 2 cells with the learned potential PET-MAD, 64 runs (154 atoms): 2,997 to 4,966 s each on 4 vCPUs (AMD EPYC, Intel Xeon).", "r²SCAN relaxation in our DFT code, 128 runs (154 atoms): 98 to 805 s each on 16 vCPUs (AMD EPYC, Intel Xeon).", "HSE06 single point in our DFT code, 4 runs (154 atoms): 372 to 585 s each on 16 vCPUs (AMD EPYC)."]}